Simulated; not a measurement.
{"formula": "MgBr2", "space_group": "P-3m1", "property": "relaxed structure and ground state", "method": {"name": "PBE", "program": "VASP 6.6.1", "in_general": "The crystal is relaxed with density functional theory in VASP, a plane-wave PAW code, using PBE, a GGA functional, with spin. DFT starts from a learned potential's guess (PET-MAD or PET-OMat) where that lies near the starting structure, and from the starting structure too where the guess goes far. A few collinear magnetic orders are tried wherever a moment survives, and the relaxation keeps the starting symmetry unless such an order lowers it. All this is at 0 K, for perfectly ordered crystals, without zero-point energy, spin–orbit coupling, a Hubbard U or long-range dispersion forces. VASP gives the energies, forces and stresses, and our own optimiser moves the atoms and the cell, with the stress corrected for the finite cutoff."}, "structure": {"cell": {"a": 3.882, "c": 7.22}, "sites": [["Mg", "1a", 0, 0, 0], ["Br", "2d", "1/3", "2/3", 0.2087]], "relaxed_in": "PBE", "starting_structure": "a calculated one from the Materials Project", "before_relaxation": {"space_group": "P-3m1", "cell": {"a": 3.857, "c": 6.402}, "sites": [["Mg", "1a", 0, 0, 0], ["Br", "2d", "1/3", "2/3", 0.2335]]}}, "values": {"volume_Å3_per_atom": 31.42, "density_g_per_cm3": 3.24, "formation_energy_eV_per_atom": -1.507, "band_gap_eV": 4.45, "least_direct_gap_eV": 4.45, "magnetic_order": "none"}, "measured": ["Measured at an unlisted temperature: a = 3.810 Å and c = 6.260 Å (Wyckoff, Crystal Structures, volume 1, 1963; COD 9009107). The relaxed volume is 19.7% larger. Only the cell is compared, since that entry's coordinates are uncertain."], "notes_on_the_results": {"notes": ["Relaxed MgBr₂: space group P-3m1, 3 atoms in the primitive cell, 31.42 Å³ per atom, 3.24 g/cm³", "Neighbours: Mg has 6 Br at 2.70 Å [MgBr₆ octahedron]. Br has 3 Mg at 2.70 Å. The shortest Mg–Mg distance is 3.88 Å.", "The strongest bonds, judged by their lengths, form layers, and the shortest contact between those is Br–Br at 4.77 Å.", "Formation energy: −1.507 eV per atom, from hcp Mg (space group P6_3/mmc) and solid Br₂ (space group Cmce).", "Magnetism: no moments survive from a start with parallel spins.", "Band gap (PBE): 4.45 eV, direct, at Γ."]}, "run_times": {"this_calculation": ["VASP, PBE single point (3 atoms, 75 k-points, spin-polarised, light settings): 8 s on 16 vCPUs (AMD EPYC).", "The learned potential PET-OMat, finite-difference Hessian to precondition DFT's relaxation, 3 runs (3 atoms): 10 to 11 s each on 4 vCPUs (AMD EPYC), summing to 31 s.", "VASP, PBE relaxation, 3 runs (3 atoms): from 13 s (75 k-points, 3 steps) to 34 s (75 k-points, 7 steps) on 16 vCPUs, summing to 80 s.", "VASP, PBE single point with band energies (3 atoms, 144 k-points, bands at 79 k-points): 19 s on 16 vCPUs (AMD EPYC).", "Together these used 31 vCPU-minutes."]}}